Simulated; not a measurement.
{"series": "Cu adatoms at a B step (with a triangular microfacet) of metals' close-packed faces", "what_changes": "the substrate's metal", "about": "These values are gathered from the members' own records, and the series may have further members that aren't given here. A pair of members is compared in the methods that have both. The methods disagree on it if two put it in opposite orders, each by more than any stated margin, and it's otherwise too close to tell if one is within that margin. Signs are counted likewise. A percentage is null where the mean size is within the margin. Agreement between methods doesn't show that they're right.", "quantities": [{"quantity": "barrier for hopping along the step's foot, in eV", "methods_and_checks": ["Plane-wave PAW in the DFT code. Sites and paths were searched on a learned potential that was corrected to each member's first method, and were converged in every semilocal one, while any hybrid's values are single points. The steps lie only four to six rows apart, and wider terraces weren't tried. That, the slab's thinness and its k-mesh can each move a small value by a large part of itself. A barrier for hopping is the highest saddle on the lowest route that was found from the adatom's lowest site to a copy of it, less that site's energy. Against 5 measured barriers along steps, r²SCAN+rVV10's median error is 35% (0.27 eV), and against 10 measured Ehrlich–Schwoebel barriers it is 0.15 eV (120% of their mean size), with 0.68 eV the worst. PBEsol's are 39% and 136%, and RPBE's 30% and 98%. Always guessing the median measured value would err by 18% and 0.05 eV (44%), so both miss our marks. It was noticed afterwards that one measured descent probably counts from a trap at the step's brink. Counted so, r²SCAN+rVV10's median error falls to 0.10 eV (85%), which still misses. Real steps have kinks, at which descent can be easier."], "members": [{"member": "Mg(0001)", "note": "Its own record lists a doubt, and the adatom is only metastable on the surface.", "r²SCAN+rVV10": 0.255, "PBEsol": 0.26, "RPBE": 0.224}, {"member": "Al(111)", "r²SCAN+rVV10": 0.489, "PBEsol": 0.454, "RPBE": 0.395}, {"member": "Ti(0001)", "PBEsol": 0.134, "RPBE": 0.249}, {"member": "Co(0001)", "note": "Its own record lists a doubt.", "RPBE": 0.29, "r²SCAN+rVV10": 0.247}, {"member": "fcc Co(111)", "RPBE": 0.269, "r²SCAN+rVV10": 0.26}, {"member": "Ni(111)", "RPBE": 0.319, "r²SCAN+rVV10": 0.369}, {"member": "Cu(111)", "r²SCAN+rVV10": 0.347, "PBEsol": 0.352, "RPBE": 0.293}, {"member": "Zn(0001)", "r²SCAN+rVV10": 0.352, "PBEsol": 0.358, "RPBE": 0.348}, {"member": "Zr(0001)", "note": "Its own record lists a doubt.", "PBEsol": 0.215, "r²SCAN+rVV10": 0.298, "RPBE": 0.234}, {"member": "Ru(0001)", "note": "Its own record lists a doubt.", "PBEsol": 0.502, "r²SCAN+rVV10": 0.481, "RPBE": 0.424}, {"member": "Rh(111)", "note": "Its own record lists a doubt.", "PBEsol": 0.515, "r²SCAN+rVV10": 0.483, "RPBE": 0.428}, {"member": "Pd(111)", "note": "Its own record lists a doubt.", "PBEsol": 0.368, "r²SCAN+rVV10": 0.376, "RPBE": 0.302}, {"member": "Ag(111)", "r²SCAN+rVV10": 0.309, "PBEsol": 0.324, "RPBE": 0.24}, {"member": "Hf(0001)", "note": "Its own record lists a doubt.", "PBEsol": 0.262, "r²SCAN+rVV10": 0.376, "RPBE": 0.284}, {"member": "Re(0001)", "r²SCAN+rVV10": 0.439, "PBEsol": 0.448, "RPBE": 0.389}, {"member": "Os(0001)", "r²SCAN+rVV10": 0.504, "PBEsol": 0.526, "RPBE": 0.439}, {"member": "Ir(111)", "note": "Its own record lists a doubt.", "r²SCAN+rVV10": 0.547, "PBEsol": 0.558, "RPBE": 0.45}, {"member": "Pt(111)", "note": "Its own record lists a doubt.", "PBEsol": 0.323, "r²SCAN+rVV10": 0.309, "RPBE": 0.238}, {"member": "Au(111)", "r²SCAN+rVV10": 0.255, "PBEsol": 0.266, "RPBE": 0.176}], "agreement": {"margin": 0.02, "r²SCAN+rVV10 against RPBE": {"on_each_member's_sign": {"agree": 18, "disagree": 0}, "on_each_pair's_order": {"agree": 114, "disagree": 8, "too_close_to_tell": 31}, "mean_difference": 0.053, "mean_absolute_difference_as_percent_of_the_mean_size": 18.4, "mean_absolute_difference_in_changes_between_members_as_percent_of_their_mean_size": 40.2}, "PBEsol against RPBE": {"on_each_member's_sign": {"agree": 16, "disagree": 0}, "on_each_pair's_order": {"agree": 93, "disagree": 5, "too_close_to_tell": 22}, "mean_difference": 0.047, "mean_absolute_difference_as_percent_of_the_mean_size": 20.8, "mean_absolute_difference_in_changes_between_members_as_percent_of_their_mean_size": 56.6}}}, {"quantity": "Ehrlich–Schwoebel barrier, by a hop, in eV", "methods_and_checks": ["Plane-wave PAW in the DFT code. Sites and paths were searched on a learned potential that was corrected to each member's first method, and were converged in every semilocal one, while any hybrid's values are single points. The steps lie only four to six rows apart, and wider terraces weren't tried. That, the slab's thinness and its k-mesh can each move a small value by a large part of itself. An Ehrlich–Schwoebel barrier is the descent's saddle less that of the terrace's hop. Against 5 measured barriers along steps, r²SCAN+rVV10's median error is 35% (0.27 eV), and against 10 measured Ehrlich–Schwoebel barriers it is 0.15 eV (120% of their mean size), with 0.68 eV the worst. PBEsol's are 39% and 136%, and RPBE's 30% and 98%. Always guessing the median measured value would err by 18% and 0.05 eV (44%), so both miss our marks. It was noticed afterwards that one measured descent probably counts from a trap at the step's brink. Counted so, r²SCAN+rVV10's median error falls to 0.10 eV (85%), which still misses. Real steps have kinks, at which descent can be easier."], "members": [{"member": "Mg(0001)", "note": "Its own record lists a doubt, and the adatom is only metastable on the surface.", "r²SCAN+rVV10": 0.269, "PBEsol": 0.267, "RPBE": 0.107}, {"member": "Al(111)", "r²SCAN+rVV10": 0.341, "PBEsol": 0.332, "RPBE": 0.182}, {"member": "Ti(0001)", "PBEsol": 0.919, "r²SCAN+rVV10": 0.627, "RPBE": 0.619}, {"member": "Co(0001)", "note": "Its own record lists a doubt.", "RPBE": 0.394, "r²SCAN+rVV10": 0.483}, {"member": "fcc Co(111)", "RPBE": 0.415, "r²SCAN+rVV10": 0.499}, {"member": "Ni(111)", "RPBE": 0.444, "r²SCAN+rVV10": 0.569}, {"member": "Cu(111)", "r²SCAN+rVV10": 0.499, "PBEsol": 0.477, "RPBE": 0.333}, {"member": "Zn(0001)", "PBEsol": 0.027, "RPBE": -0.012}, {"member": "Zr(0001)", "note": "Its own record lists a doubt.", "PBEsol": 0.792, "r²SCAN+rVV10": 0.703, "RPBE": 0.608}, {"member": "Ru(0001)", "note": "Its own record lists a doubt.", "PBEsol": 0.531, "r²SCAN+rVV10": 0.552, "RPBE": 0.427}, {"member": "Rh(111)", "note": "Its own record lists a doubt.", "PBEsol": 0.449, "r²SCAN+rVV10": 0.485, "RPBE": 0.346}, {"member": "Pd(111)", "note": "Its own record lists a doubt.", "PBEsol": 0.55, "r²SCAN+rVV10": 0.554, "RPBE": 0.408}, {"member": "Ag(111)", "r²SCAN+rVV10": 0.377, "PBEsol": 0.355, "RPBE": 0.225}, {"member": "Hf(0001)", "note": "Its own record lists a doubt.", "PBEsol": 0.743, "r²SCAN+rVV10": 0.739, "RPBE": 0.603}, {"member": "Re(0001)", "r²SCAN+rVV10": 0.257, "PBEsol": 0.262, "RPBE": 0.171}, {"member": "Os(0001)", "r²SCAN+rVV10": 0.345, "PBEsol": 0.314, "RPBE": 0.245}, {"member": "Ir(111)", "note": "Its own record lists a doubt.", "r²SCAN+rVV10": 0.238, "PBEsol": 0.188, "RPBE": 0.135}, {"member": "Pt(111)", "note": "Its own record lists a doubt.", "PBEsol": 0.275, "r²SCAN+rVV10": 0.332, "RPBE": 0.198}, {"member": "Au(111)", "r²SCAN+rVV10": 0.26, "PBEsol": 0.224, "RPBE": 0.149}]}, {"quantity": "Ehrlich–Schwoebel barrier, by exchange, in eV", "methods_and_checks": ["Plane-wave PAW in the DFT code. Sites and paths were searched on a learned potential that was corrected to each member's first method, and were converged in every semilocal one, while any hybrid's values are single points. The steps lie only four to six rows apart, and wider terraces weren't tried. That, the slab's thinness and its k-mesh can each move a small value by a large part of itself. An Ehrlich–Schwoebel barrier is the descent's saddle less that of the terrace's hop. Against 5 measured barriers along steps, r²SCAN+rVV10's median error is 35% (0.27 eV), and against 10 measured Ehrlich–Schwoebel barriers it is 0.15 eV (120% of their mean size), with 0.68 eV the worst. PBEsol's are 39% and 136%, and RPBE's 30% and 98%. Always guessing the median measured value would err by 18% and 0.05 eV (44%), so both miss our marks. It was noticed afterwards that one measured descent probably counts from a trap at the step's brink. Counted so, r²SCAN+rVV10's median error falls to 0.10 eV (85%), which still misses. Real steps have kinks, at which descent can be easier."], "members": [{"member": "Mg(0001)", "note": "Its own record lists a doubt, and the adatom is only metastable on the surface.", "r²SCAN+rVV10": -0.131, "PBEsol": -0.115, "RPBE": -0.12}, {"member": "Al(111)", "r²SCAN+rVV10": -0.037, "PBEsol": -0.043, "RPBE": -0.056}, {"member": "Ti(0001)", "PBEsol": 0.285, "r²SCAN+rVV10": 0.112, "RPBE": 0.304}, {"member": "Co(0001)", "note": "Its own record lists a doubt.", "RPBE": 0.384, "r²SCAN+rVV10": 0.101}, {"member": "fcc Co(111)", "RPBE": 0.304, "r²SCAN+rVV10": 0.192}, {"member": "Ni(111)", "RPBE": 0.344, "r²SCAN+rVV10": 0.366}, {"member": "Cu(111)", "r²SCAN+rVV10": 0.165, "PBEsol": 0.154, "RPBE": 0.151}, {"member": "Zn(0001)", "PBEsol": -0.011, "RPBE": -0.012}, {"member": "Zr(0001)", "note": "Its own record lists a doubt.", "PBEsol": 0.254, "r²SCAN+rVV10": 0.188, "RPBE": 0.336}, {"member": "Ru(0001)", "note": "Its own record lists a doubt.", "PBEsol": 1.14, "r²SCAN+rVV10": 0.998, "RPBE": 1.105}, {"member": "Rh(111)", "note": "Its own record lists a doubt.", "PBEsol": 0.601, "r²SCAN+rVV10": 0.514, "RPBE": 0.566}, {"member": "Pd(111)", "note": "Its own record lists a doubt.", "PBEsol": 0.277, "r²SCAN+rVV10": 0.226, "RPBE": 0.226}, {"member": "Ag(111)", "r²SCAN+rVV10": 0.049, "PBEsol": 0.075, "RPBE": 0.033}, {"member": "Hf(0001)", "note": "Its own record lists a doubt.", "PBEsol": 0.431, "r²SCAN+rVV10": 0.441, "RPBE": 0.614}, {"member": "Pt(111)", "note": "Its own record lists a doubt.", "PBEsol": 0.647, "r²SCAN+rVV10": 0.585, "RPBE": 0.628}, {"member": "Au(111)", "r²SCAN+rVV10": 0.018, "PBEsol": 0.068}]}, {"quantity": "energy at the step's foot, from the terrace, in eV", "methods_and_checks": ["Plane-wave PAW in the DFT code. Sites and paths were searched on a learned potential that was corrected to each member's first method, and were converged in every semilocal one, while any hybrid's values are single points. The steps lie only four to six rows apart, and wider terraces weren't tried. That, the slab's thinness and its k-mesh can each move a small value by a large part of itself. It is negative where the step's foot binds the adatom more strongly than the terrace does. It wasn't checked against measurements."], "members": [{"member": "Mg(0001)", "note": "Its own record lists a doubt, and the adatom is only metastable on the surface.", "r²SCAN+rVV10": -0.802, "PBEsol": -0.793, "RPBE": -0.627}, {"member": "Al(111)", "r²SCAN+rVV10": -0.965, "PBEsol": -0.922, "RPBE": -0.739}, {"member": "Ti(0001)", "PBEsol": -0.346, "r²SCAN+rVV10": -0.51, "RPBE": -0.322}, {"member": "Co(0001)", "note": "Its own record lists a doubt.", "RPBE": -0.414, "r²SCAN+rVV10": -0.537}, {"member": "fcc Co(111)", "RPBE": -0.374, "r²SCAN+rVV10": -0.515}, {"member": "Ni(111)", "RPBE": -0.517, "r²SCAN+rVV10": -0.701}, {"member": "Cu(111)", "r²SCAN+rVV10": -0.701, "PBEsol": -0.697, "RPBE": -0.507}, {"member": "Zn(0001)", "PBEsol": -1.106, "RPBE": -0.909}, {"member": "Zr(0001)", "note": "Its own record lists a doubt.", "PBEsol": -0.453, "r²SCAN+rVV10": -0.531, "RPBE": -0.348}, {"member": "Ru(0001)", "note": "Its own record lists a doubt.", "PBEsol": -0.572, "r²SCAN+rVV10": -0.551, "RPBE": -0.408}, {"member": "Rh(111)", "note": "Its own record lists a doubt.", "PBEsol": -0.721, "r²SCAN+rVV10": -0.716, "RPBE": -0.533}, {"member": "Pd(111)", "note": "Its own record lists a doubt.", "PBEsol": -0.728, "r²SCAN+rVV10": -0.757, "RPBE": -0.552}, {"member": "Ag(111)", "r²SCAN+rVV10": -0.617, "PBEsol": -0.616, "RPBE": -0.411}, {"member": "Hf(0001)", "note": "Its own record lists a doubt.", "PBEsol": -0.467, "r²SCAN+rVV10": -0.532, "RPBE": -0.332}, {"member": "Re(0001)", "r²SCAN+rVV10": -0.452, "PBEsol": -0.474, "RPBE": -0.31}, {"member": "Os(0001)", "r²SCAN+rVV10": -0.508, "PBEsol": -0.546, "RPBE": -0.37}, {"member": "Ir(111)", "note": "Its own record lists a doubt.", "r²SCAN+rVV10": -0.694, "PBEsol": -0.709, "RPBE": -0.499}, {"member": "Pt(111)", "note": "Its own record lists a doubt.", "PBEsol": -0.66, "RPBE": -0.462}, {"member": "Au(111)", "r²SCAN+rVV10": -0.659, "PBEsol": -0.632, "RPBE": -0.435}]}, {"quantity": "adsorption energy at the step's foot, in eV", "methods_and_checks": ["Plane-wave PAW in the DFT code. Sites and paths were searched on a learned potential that was corrected to each member's first method, and were converged in every semilocal one, while any hybrid's values are single points. The steps lie only four to six rows apart, and wider terraces weren't tried. That, the slab's thinness and its k-mesh can each move a small value by a large part of itself. An adsorption energy is from the clean slab and the free atom, and is negative where the atom binds. Against 26 measured adsorption energies of metal atoms, nearly all on metals, r²SCAN+rVV10's median error is 26% (0.53 eV; always guessing the measured median gives 15%), and it binds too strongly in 21. That misses our mark of 10%."], "members": [{"member": "Mg(0001)", "note": "Its own record lists a doubt, and the adatom is only metastable on the surface.", "r²SCAN+rVV10": -3.47, "PBEsol": -3.508, "RPBE": -2.765}, {"member": "Al(111)", "r²SCAN+rVV10": -3.985, "PBEsol": -4.013, "RPBE": -3.107}, {"member": "Ti(0001)", "PBEsol": -4.225, "r²SCAN+rVV10": -4.188, "RPBE": -3.368}, {"member": "Co(0001)", "note": "Its own record lists a doubt.", "RPBE": -2.941, "r²SCAN+rVV10": -3.885}, {"member": "fcc Co(111)", "RPBE": -2.927, "r²SCAN+rVV10": -3.964}, {"member": "Ni(111)", "RPBE": -2.996, "r²SCAN+rVV10": -3.935}, {"member": "Cu(111)", "r²SCAN+rVV10": -3.869, "PBEsol": -3.803, "RPBE": -2.826}, {"member": "Zn(0001)", "r²SCAN+rVV10": -3.557, "PBEsol": -3.532, "RPBE": -2.618}, {"member": "Zr(0001)", "note": "Its own record lists a doubt.", "PBEsol": -4.245, "r²SCAN+rVV10": -4.273, "RPBE": -3.432}, {"member": "Ru(0001)", "note": "Its own record lists a doubt.", "PBEsol": -4.158, "r²SCAN+rVV10": -4.159, "RPBE": -3.166}, {"member": "Rh(111)", "note": "Its own record lists a doubt.", "PBEsol": -4.121, "r²SCAN+rVV10": -4.146, "RPBE": -3.099}, {"member": "Pd(111)", "note": "Its own record lists a doubt.", "PBEsol": -3.978, "r²SCAN+rVV10": -4.017, "RPBE": -2.952}, {"member": "Ag(111)", "r²SCAN+rVV10": -3.397, "PBEsol": -3.371, "RPBE": -2.396}, {"member": "Hf(0001)", "note": "Its own record lists a doubt.", "PBEsol": -4.376, "r²SCAN+rVV10": -4.475, "RPBE": -3.543}, {"member": "Re(0001)", "r²SCAN+rVV10": -4.146, "PBEsol": -4.147, "RPBE": -3.176}, {"member": "Os(0001)", "r²SCAN+rVV10": -4.283, "PBEsol": -4.268, "RPBE": -3.265}, {"member": "Ir(111)", "note": "Its own record lists a doubt.", "r²SCAN+rVV10": -4.359, "PBEsol": -4.296, "RPBE": -3.264}, {"member": "Pt(111)", "note": "Its own record lists a doubt.", "PBEsol": -4.138, "r²SCAN+rVV10": -4.249, "RPBE": -3.111}, {"member": "Au(111)", "r²SCAN+rVV10": -3.711, "PBEsol": -3.643, "RPBE": -2.611}], "agreement": {"margin": 0.02, "all methods": {"on_each_member's_sign": {"agree": 19, "disagree": 0}, "on_each_pair's_order": {"agree": 147, "disagree": 12, "too_close_to_tell": 12}}, "RPBE against r²SCAN+rVV10": {"on_each_member's_sign": {"agree": 19, "disagree": 0}, "on_each_pair's_order": {"agree": 148, "disagree": 11, "too_close_to_tell": 12}, "mean_difference": 0.974, "mean_absolute_difference_as_percent_of_the_mean_size": 24.3, "mean_absolute_difference_in_changes_between_members_as_percent_of_their_mean_size": 35.5}, "PBEsol against r²SCAN+rVV10": {"on_each_member's_sign": {"agree": 16, "disagree": 0}, "on_each_pair's_order": {"agree": 110, "disagree": 2, "too_close_to_tell": 8}, "mean_difference": 0.0289, "mean_absolute_difference_as_percent_of_the_mean_size": 1.0, "mean_absolute_difference_in_changes_between_members_as_percent_of_their_mean_size": 13.9}}}]}